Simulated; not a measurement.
{"formula": "SrIrV2O8", "space_group": "P-3m1", "property": "Bader charges", "method": {"name": "r²SCAN, with Bader's analysis of the density", "program": "our DFT code", "known_error": "In our tests on over 100 crystals, our DFT code's and VASP's mean charges of an element differed by 0.01 e in the median, and by about 0.3 e at most, in perchlorates, where our DFT code's match a calculation with all the electrons."}, "notes": ["Sites are numbered by element in the order of the structure's list, and are given only where an element's atoms differ by 0.05 e or more.", "A Bader charge is not an oxidation state: in a salt it's usually smaller, and in an alloy it also counts how the atoms share the space.", "Our own script averages the atoms' charges, and gives any maximum of the density on a bond between two like atoms of a non-metal or metalloid to those atoms.", "Electrons between the atoms, as in an electride, count as an atom's unless the density has a maximum there.", "The values leave out spin–orbit coupling.", "The remaining notes are on the crystal's structure and ground state.", "Without a U, r²SCAN can turn an insulating oxide or halide with moments into a metal.", "The magnetic orders were compared without spin–orbit coupling, which is strong on Ir, and can change which is lowest.", "r²SCAN can give a metal moments that are too large, or that the real one lacks, and can choose the wrong order."], "caution": "The crystal's structure or ground state is in some doubt; see the notes after the results.", "values": {"mean_charges_e": {"Sr": 1.71, "Ir": 2.04, "V": 2.25, "O": -1.03}, "charges_of_unlike_sites_e": {"O1": -0.98, "O2": -1.05}, "mean_basin_volumes_Å3": {"Sr": 17.6, "Ir": 11.9, "V": 7.7, "O": 16.0}}, "structure": {"cell": {"a": 5.507, "c": 6.731}, "sites": [["Sr", "1a", 0, 0, 0], ["Ir", "1b", 0, 0, 0.5], ["V", "2d", "1/3", "2/3", 0.2427], ["O", "2d", "1/3", "2/3", 0.9987], ["O", "6i", 0.1602, 0.8398, 0.3194]], "relaxed_in": "r²SCAN", "starting_structure": "a calculated one from the Alexandria database"}, "ground_state": {"method": "r²SCAN", "program": "our DFT code", "energy_above_hull_meV_per_atom": 81, "magnetic_order": "antiferromagnetic", "kind_of_order_is_decided_in_this_method": false}, "notes_on_the_results": {"notes": ["The basins leave out 2% of the cell, where the density is under 0.001 electrons per bohr³.", "The remaining notes are on the crystal's structure and ground state.", "The magnetic order is undecided, since the lowest states are too close to rank with confidence.", "A distortion to a lower symmetry strains the crystal by up to 0.2% and shifts atoms by up to 0.02 Å, which is averaged out in the structure that is given.", "The ground state's Fermi level lies about 0.4 eV below a gap of about 1.6 eV, with 2 holes between them for every 24 atoms.", "Spin–orbit coupling takes the ground state's largest spin moment from 0.43 to 0.19 μB."]}, "run_times": {"this_property": ["Our DFT code, r²SCAN single point with Bader charges (24 atoms, 243 k-points, spin-polarised): 95 s on 16 vCPUs (AMD EPYC)."]}}